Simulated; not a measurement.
{"formula": "Sr(BF4)2", "space_group": "C2/m", "property": "band gap under pressure", "method": {"name": "r²SCAN, from cells of slightly less and more volume with the shape and atoms relaxed, at 0 K", "program": "dft", "known_error": "In our tests of r²SCAN on nine mostly stiff crystals without moments, the gap's dE/d ln V was on average 1.0 eV from the measured one and its dE/dP 7 meV per GPa, though a soft crystal's error per GPa can be many times that."}, "notes": ["The remaining notes are on the crystal's structure and ground state.", "The gap of a halide in r²SCAN is typically 25 to 35% too narrow, by our tests."], "structure": {"cell": {"a": 11.887, "b": 4.893, "c": 4.644, "beta": 111.22}, "sites": [["Sr", "2a", 0, 0, 0], ["B", "4i", 0.3468, 0, 0.3965], ["F", "4i", 0.2219, 0, 0.3138], ["F", "4i", 0.4026, 0, 0.7223], ["F", "8j", 0.1165, 0.2657, 0.7176]], "relaxed_in": "r²SCAN", "starting_structure": "a calculated one from the Alexandria database"}, "values": {"gap_slope_with_pressure_meV_per_GPa": 109, "gap_slope_with_log_volume_eV": -5.13, "least_direct_gap_slope_with_log_volume_eV": -4.88, "hydrostatic_bulk_modulus_GPa": 46.9}, "ground_state": {"method": "r²SCAN", "program": "dft", "energy_above_hull_meV_per_atom": 11, "band_gap_eV": 9.23, "magnetic_order": "none"}, "notes_on_the_results": {"notes": ["With 2% less and more volume (steps of 0.02 in ln V), and the shape and atoms relaxed, the pressure changes by +1.01 and −0.87 GPa, which is a bulk modulus of 46.9 GPa. Each 1% of volume changes a by 0.12%, b by 0.31% and c by 0.51%, and the angles too.", "The r²SCAN gap changes by +101 meV when squeezed and by −104 meV when stretched, so dE/d ln V is −5.13 eV and dE/dP is 109.4 meV per GPa.", "The least direct gap changes by +97 meV when squeezed and by −98 meV when stretched, so its dE/d ln V is −4.88 eV and its dE/dP is 103.9 meV per GPa.", "The remaining notes are on the crystal's structure and ground state.", "The crystal lies 11 meV per atom above another structure of this formula, in space group Pbca."]}, "run_times": {"this_property": ["r²SCAN relaxation in a fixed cell, 9 runs (11 atoms, 336 k-points): from 4 s (1 step) to 12 s (3 steps) on 16 vCPUs, summing to 72 s.", "r²SCAN single point with band energies, 3 runs (11 atoms, 75 k-points): from 9 s (bands at 63 k-points) to 11 s (bands at 79 k-points) on 4 vCPUs (Intel Xeon), summing to 30 s.", "Together these used 21 vCPU-minutes."]}}